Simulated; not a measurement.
{"formula": "VNi2Ir", "space_group": "I-4m2", "property": "Mössbauer parameters", "of": {"nucleus": "193Ir"}, "method": {"name": "r²SCAN", "program": "dft", "known_error": "These runs use's own PAW data, which differ from the ground state's."}, "notes": ["Spin–orbit coupling is left out, which can move the gradients at and beside Ir. In our tests it moved some heavy elements' by next to nothing, and Bi's in Bi₂Se₃ by over half."], "structure": {"cell": {"a": 3.646, "c": 7.205}, "sites": [["V", "2a", 0, 0, 0], ["Ni", "2b", 0, 0, 0.5], ["Ni", "2c", 0, 0.5, 0.25], ["Ir", "2d", 0, 0.5, 0.75]], "relaxed_in": "r²SCAN", "starting_structure": "a calculated one from the Alexandria database"}, "values": {"sites": {"Ir": {"isomer_shift_mm_per_s": 1.42, "quadrupole_splitting_mm_per_s": 0.05, "Vzz_1e21_V_per_m2": 0.3, "asymmetry": 0, "Vzz_axis": "along c"}}}, "ground_state": {"method": "r²SCAN", "program": "dft", "energy_above_hull_meV_per_atom": 1, "magnetic_order": "none"}, "notes_on_the_results": {"notes": ["The parameters are for atoms at rest. Velocities are for the γ ray of 73 keV. The splitting has the sign of eQVzz, for the ground level's tabulated quadrupole moment Q of +751 mb (Stone, IAEA, INDC(NDS)-0833, 2021).", "By Löwdin's projections in the DFT code, Ir's d orbitals hold 8.00 electrons, and dxy + dx²−y² − (dxz + dyz)/2 − dz² is +0.03, with z along the axis of Vzz. These counts move charge from anions to cations, so they compare only between sites with like neighbours, and to about 0.03 electron. A positive imbalance makes Vzz more positive, but uneven p orbitals, which aren't counted, often outweigh it.", "The isomer shift is against Ir metal, from the density at the nucleus by a straight line that is fitted to the measured shifts of 7 sites. So few sites make the known error itself unsure, and five of them are complex ions, which we calculated in salts of our own choice."]}, "run_times": {"this_property": ["r²SCAN single point with electric field gradients (4 atoms, 21,296 k-points): 1.9 min on 4 vCPUs (Intel Xeon).", "r²SCAN single point with electric field gradients on a coarser k-mesh as a check (4 atoms, 8,192 k-points): 70 s on 4 vCPUs (Intel Xeon).", "r²SCAN single point (4 atoms, 4,500 k-points): 32 s on 4 vCPUs (AMD EPYC).", "Together these used 14 vCPU-minutes."]}}